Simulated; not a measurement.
{"formula": "RbB5O6(OH)4·2H2O", "space_group": "Aea2", "property": "surface energy and band edges", "of": {"face": "(0 1 1)", "terminations": ["2 H (out of RbH3), with O at 0.25 Å, H (out of BH) at 0.34 Å, half a plane of O at 0.44 Å, BO (out of BO2) at 1.48 Å, H at 2.06 Å and O at 2.59 Å beneath it as cut", "H, with O (out of BO2) at 0.86 Å, half a plane of O at 1.81 Å, B (out of BH) at 1.92 Å, RbH (out of RbH3) at 2.23 Å and O at 2.45 Å beneath it as cut"]}, "method": {"name": "r²SCAN+rVV10 on a slab", "program": "dft"}, "notes": ["The cut isn't flat, but goes round some atoms.", "The cut breaks 2.5 Rb–O (3.08 Å) bonds per nm², besides 7.5 H···O (1.68 to 1.86 Å) hydrogen bonds, for the two new faces together.", "The slab's two sides differ, so its energy and stress are their means, and any pair of numbers is in the order of the terminations.", "The slab is bare and stoichiometric. A learned potential (PET-OMat) chose its cut.", "The remaining notes are on the crystal's structure and ground state.", "The gap in r²SCAN+rVV10 is typically 20 to 30% too narrow, by our tests."], "caution": "Some of these results are doubtful; see the notes after them.", "structure": {"cell": {"a": 11.217, "b": 10.896, "c": 9.091}, "sites": [["Rb", "4a", 0, 0, -0.0015], ["H", "8b", -0.0052, 0.2405, 0.2633], ["H", "8b", 0.016, 0.1454, 0.6573], ["H", "8b", 0.1689, 0.3282, 0.2289], ["H", "8b", 0.2566, 0.1843, 0.1458], ["B", "4a", 0, 0, 0.4051], ["B", "8b", 0.1866, 0.4048, 0.8112], ["B", "8b", 0.2014, 0.0543, 0.5013], ["O", "8b", 0.0233, 0.3241, 0.2464], ["O", "8b", 0.0657, 0.4134, 0.8104], ["O", "8b", 0.0813, 0.0707, 0.5002], ["O", "8b", 0.223, 0.1139, 0.0933], ["O", "8b", 0.2425, 0.3262, 0.7174], ["O", "8b", 0.2445, 0.4727, 0.4062]], "relaxed_in": "r²SCAN+rVV10", "starting_structure": "a measured one from the Crystallography Open Database", "slab": {"atoms": 156, "thickness_A": 20.9, "surface_cell": {"a": 7.1, "b": 11.22, "gamma": 90.0}}}, "values": {"mean_surface_energy_J_per_m2": null, "ionisation_energy_eV": null, "electron_affinity_eV": null}, "ground_state": {"method": "r²SCAN+rVV10", "program": "dft", "energy_above_hull_meV_per_atom": 6, "magnetic_order": "none"}, "notes_on_the_results": {"notes": ["As cut, the slab has an electric field inside, from a polar cut or from charge that passes between its sides, and it wasn't relaxed. Another termination of this face needn't have one. Such a field tilts a slab's levels, and makes its energy depend on its thickness. So its figures are unreliable, and none is given as a value."], "on_the_method": {"known_error": "None applies, since it gives no value."}}, "run_times": {"this_property": ["The learned potential PET-OMat, first guess at the structure, which DFT may not use (52 atoms): 14 s on 4 vCPUs (AMD EPYC).", "The learned potential PET-OMat, screening and relaxations of candidate slabs, 5 runs: from 2.3 min (at most 128 atoms, 1 face) to 13 min (at most 200 atoms, 6 faces) on 16 vCPUs (AMD EPYC), summing to 34 min.", "r²SCAN+rVV10 relaxation in a fixed cell, 4 runs (cell with vacuum): from 52 s (52 atoms, 9 k-points, 11 steps) to 96 s (104 atoms, 4 k-points, 8 steps) on 16 vCPUs (Intel Xeon), summing to 4.9 min.", "r²SCAN+rVV10 single point, 12 runs: from 9 s (52 atoms, 3×3×3 k-mesh) to 70 s (260 atoms, 4 k-points, cell with vacuum) on 16 vCPUs, summing to 7.0 min.", "r²SCAN+rVV10 single point with band energies, 3 runs: from 7 s (52 atoms, 16 k-points, bands at 1 k-point) to 2.4 min (156 atoms, 6 k-points, bands at 12 k-points, cell with vacuum) on 16 vCPUs (Intel Xeon), summing to 3.9 min.", "r²SCAN+rVV10 single point with band energies (52 atoms, 8 k-points, bands at 1 k-point): 22 s on 4 vCPUs (Intel Xeon).", "HSE06 single point, 3 runs: from 21 s (52 atoms, 8 k-points) to 2.0 min (104 atoms, 4 k-points, cell with vacuum) on 16 vCPUs, summing to 3.2 min.", "Together these used 14 vCPU-hours.", "These runs were for 4 cuts of its faces together."]}}